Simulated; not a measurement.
{"formula": "CsSbTeO6", "space_group": "P312", "property": "refractive index and optical absorption", "method": {"name": "r²SCAN by independent particles, moved to HSE06's gap, without excitons, local fields, phonons or spin–orbit coupling", "program": "dft", "known_error": "In our tests on 54 crystals with direct gaps over 1.2 eV, it missed the refractive index measured below the gap by 3% on average, while Abbe numbers were about a quarter too high, and absorption near the edge was often only half the measured."}, "notes": ["If p, d or f levels of Sb and Te form a band edge, spin–orbit coupling mixes them, which can brighten a weak or forbidden transition, though not one that parity forbids.", "The remaining notes are on the crystal's structure and ground state.", "The gap in r²SCAN is typically 20 to 30% too narrow, by our tests."], "caution": "The crystal's structure or ground state is in some doubt; see the notes after the results.", "values": {"refractive_index_at_long_wavelengths": 1.71, "electronic_permittivity": 2.94, "refractive_index_at_589_nm": 1.74, "refractive_index_at_589_nm_by_polarisation": {"across c": 1.75, "along c": 1.71}, "birefringence_at_long_wavelengths": 0.044, "birefringence_at_589_nm": 0.047, "abbe_number": 42, "onset_of_direct_absorption_at_1_per_μm_eV": 5.14, "onset_above_band_gap_eV": 0.64, "onset_of_direct_absorption_at_10_per_μm_eV": 5.46, "direct_absorption_at_589_nm_per_μm": 0, "efficiency_of_an_ideal_solar_cell_0.5_μm_thick_by_direct_absorption_percent": 0.0}, "structure": {"cell": {"a": 5.261, "c": 6.838}, "sites": [["Cs", "1a", 0, 0, 0], ["Sb", "1d", "1/3", "2/3", 0.5], ["Te", "1f", "2/3", "1/3", 0.5], ["O", "6l", 0.3903, 0.0083, 0.6617]], "relaxed_in": "r²SCAN", "starting_structure": "a calculated one from the Alexandria database"}, "ground_state": {"method": "r²SCAN", "program": "dft", "energy_above_hull_meV_per_atom": 34, "magnetic_order": "none"}, "notes_on_the_results": {"notes": ["Every transition is moved up by 1.05 eV, which makes the least direct gap 4.72 eV, as in HSE06. The band gap in HSE06 is 4.50 eV, and without phonons nothing is absorbed between the two.", "The transition across r²SCAN's least direct gap, at Γ, is forbidden or nearly so: its Kane energy 2|p|²/m is under 0.01 eV. The first transition at that point whose mean Kane energy is 1 eV or more lies 0.43 eV higher.", "Direct absorption that is under 1 per μm, but can still matter in a thick piece, begins at the least direct gap of 4.72 eV.", "The polarisations' onsets lie close together: their spread, from where one reaches 1 per μm to where all do, is 0.04 eV.", "Up to 12 eV, the mean ε₂, smoothed by 0.1 eV, has peaks of 1.8 at 6.3 eV and 4.8 at 10.7 eV.", "The onsets share the error of HSE06's gap. In our tests on crystals other than halides to which it gave 4 to 6 eV, HSE06 missed 14 measured band gaps by 0.4 eV on average, nearly always too narrow, and 28 edges of absorption by as much, either way.", "The remaining notes are on the crystal's structure and ground state.", "The crystal lies 34 meV per atom above another structure of this formula, one from the Materials Project in space group Imma."]}, "run_times": {"this_property": ["HSE06 single point with band energies (9 atoms, 48 k-points, bands at 3 k-points): 14 s on 16 vCPUs (AMD EPYC).", "r²SCAN single point with independent-particle optics (9 atoms, 108 k-points, 71 bands, k·p interpolation between the k-points): 33 s on 4 vCPUs (Intel Xeon).", "r²SCAN single point with independent-particle optics (9 atoms, 108 k-points, 1 k-point for the optics, 19 empty bands): 12 s on 4 vCPUs (Intel Xeon).", "Together these used 6.7 vCPU-minutes."]}}